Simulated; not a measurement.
{"formula": "Ba3Pt2O9", "space_group": "R-3c", "property": "magnetic ground state among collinear orders", "method": {"name": "r²SCAN", "program": "dft", "known_error": "On oxides and halides that come out as metals without a U in our tests, it told rightly whether a magnet has a net moment or is an antiferromagnet in 25 of 44, and gave moments to 32 of 38 that have no magnetic order. Its competing phases and elements may have used any of our builds. Put on one zero, their energies agreed within 0.13 meV per atom in nine of ten, but about one magnetic run in fifty ended in another state."}, "notes": ["The moments are spins alone, and a site's is that within a sphere whose radius is about 0.4 of its atom's shortest bond.", "A label such as O1 counts that element's sites, in the structure's order.", "The values with spin–orbit coupling rest on a further run, with no atom moved and the spins started along c. All the others leave it out.", "Without a U, r²SCAN can turn an insulating oxide or halide with moments into a metal.", "The magnetic orders were compared without spin–orbit coupling, which is strong on Pt, and can change which is lowest.", "r²SCAN can give a metal moments that are too large, or that the real one lacks, and can choose the wrong order."], "caution": "Some of these results are doubtful; see the notes after them.", "values": {"magnetic_order": "ferromagnetic", "kind_of_order_is_decided_in_this_method": true, "net_moment_μB_per_formula_unit": 4.0, "magnetisation_T": 0.23, "site_moments_μB": {"Pt": 0.46, "O1": 0.06, "O2": 0.38}, "spin_polarisation_at_fermi_level_percent": -100, "whole_band_gap_of_the_insulating_spin_eV": 2.61, "with_spin_orbit": {"sizes_of_spin_moments_μB": {"Pt": 0.41, "O": {"from": 0.05, "to": 0.36}}, "net_spin_moment_μB_per_formula_unit": 3.66}, "without_it_on_the_same_k_points": {"sizes_of_spin_moments_μB": {"Pt": 0.46, "O": {"from": 0.06, "to": 0.38}}, "net_spin_moment_μB_per_formula_unit": 4.0}, "list_of_orders": [{"order": "parallel spins", "energy_meV_per_magnetic_atom": 0}, {"order": "spins opposed in none of the Pt–Pt pairs at 2.75 Å, none at 4.17 Å, 2/3 at 5.83 Å and 2/3 at 6.10 Å", "energy_meV_per_magnetic_atom": 7.6}, {"order": "spins opposed in all of the Pt–Pt pairs at 2.75 Å, none at 4.17 Å, 2/3 at 5.83 Å and 1/3 at 6.10 Å", "energy_meV_per_magnetic_atom": 31}, {"order": "spins opposed in all of the Pt–Pt pairs at 2.75 Å, none at 4.17 Å, none at 5.83 Å and all at 6.10 Å", "energy_meV_per_magnetic_atom": 32}]}, "structure": {"cell": {"a": 10.061, "c": 13.856}, "sites": [["Ba", "18e", 0.3379, 0, 0.25], ["Pt", "12c", 0, 0, 0.1506], ["O", "18e", 0.8494, 0, 0.25], ["O", "36f", 0.0019, 0.1648, 0.4173]], "relaxed_in": "r²SCAN", "starting_structure": "a calculated one from the Alexandria database"}, "ground_state": {"method": "r²SCAN", "program": "dft", "energy_above_hull_meV_per_atom": 68}, "notes_on_the_results": {"notes": ["By their coarse meshes of k-points, the list's energies can be several meV off.", "The polarisation is averaged over about 0.1 eV, and is negative since it favours the minority spin.", "This is the lowest state found from 16 collinear starts. The list's distances and energies, per Pt, are from rougher runs with fewer k-points, on the structure relaxed from parallel spins. With the full k-points, and relaxed only where that promised a gain, the best other state lies 7.4 meV per Pt higher. The list leaves out further states, from +68 up.", "It is a half-metal, with its gap in the majority spin.", "Spin–orbit coupling takes the ground state's density of states at the Fermi level from 0.29 to 0.46 per eV per atom.", "By the formula's charges, its Pt has four 5d electrons, and in an octahedron spin–orbit coupling usually leaves such an ion with no moment (J = 0). So the real crystal may well have no moments on Pt, and no order of them. In our tests K₂OsBr₆ and Ba₂YIrO₆ kept their moments even with the coupling, though both are really non-magnetic (Warzanowski et al., doi:10.1103/PhysRevB.108.125120, 2023; and Hammerath et al., arXiv:1707.06027, 2017)."]}}